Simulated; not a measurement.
{"formula": "PbB4O7", "space_group": "Pmn2_1", "property": "relaxed structure and ground state", "method": {"name": "vdW-DF-cx", "program": "VASP 6.6.1", "in_general": "The crystal is relaxed with density functional theory in VASP, a plane-wave PAW code, using vdW-DF-cx, a nonlocal van der Waals functional, with spin. DFT starts from a learned potential's guess (PET-MAD or PET-OMat) where that lies near the starting structure, and from the starting structure too where the guess goes far. A few collinear magnetic orders are tried wherever a moment survives, and the relaxation keeps the starting symmetry unless such an order lowers it. All this is at 0 K, for perfectly ordered crystals, without zero-point energy, spin–orbit coupling or a Hubbard U. VASP gives the energies, forces and stresses, and our own optimiser moves the atoms and the cell, with the stress corrected for the finite cutoff.", "caveats": ["Spin–orbit coupling, which is left out, may narrow this gap. In our tests on 186 insulators with lead, pooled over methods from PBE and r²SCAN to hybrids and G₀W₀, it took 0.3 eV off the gap in the median, and up to 1.4."]}, "structure": {"cell": {"a": 10.851, "b": 4.461, "c": 4.253}, "sites": [["Pb", "2a", 0, 0.1988, 0], ["B", "4b", 0.1218, 0.6741, 0.5038], ["B", "4b", 0.2487, 0.823, 0.9786], ["O", "2a", 0, 0.7692, 0.3955], ["O", "4b", 0.1359, 0.7274, 0.8391], ["O", "4b", 0.1428, 0.3585, 0.4291], ["O", "4b", 0.2212, 0.8691, 0.3347]], "relaxed_in": "vdW-DF-cx", "starting_structure": "a measured one from the Crystallography Open Database", "before_relaxation": {"space_group": "Pmn2_1", "cell": {"a": 10.86, "b": 4.463, "c": 4.251}, "sites": [["Pb", "2a", 0, 0.1984, 0], ["B", "4b", 0.1224, 0.675, 0.4932], ["B", "4b", 0.2479, 0.82, 0.9652], ["O", "2a", 0, 0.765, 0.3842], ["O", "4b", 0.1361, 0.73, 0.8252], ["O", "4b", 0.1448, 0.362, 0.4182], ["O", "4b", 0.2195, 0.872, 0.3182]]}}, "values": {"volume_Å3_per_atom": 8.58, "density_g_per_cm3": 5.85, "formation_energy_eV_per_atom": -2.352, "band_gap_eV": 4.25, "least_direct_gap_eV": 4.94, "magnetic_order": "none"}, "measured": ["Measured at 293 K: a = 10.860 Å, b = 4.463 Å and c = 4.251 Å (Corker and Glazer, Acta Crystallographica B, 1996; COD 2101476). The relaxed volume is 0.1% smaller. In the measured cell, the relaxed fractional coordinates put every atom within 0.05 Å of its measured place."], "notes_on_the_results": {"notes": ["Relaxed PbB₄O₇: space group Pmn2_1, 24 atoms in the primitive cell, 8.58 Å³ per atom, 5.85 g/cm³", "Neighbours: Pb has 14 O at 2.50 to 3.15 Å [1 more O at 3.21 Å]. B1 and B2 have 4 O at 1.43 to 1.56 Å. O1 has 2 B at 1.46 Å (129° apart) and 1 Pb at 2.55 Å. O2 has 2 B at 1.43 and 1.45 Å (123° apart) and 2 Pb at 2.66 and 2.86 Å. O3 has 2 B at 1.44 and 1.46 Å (129° apart) and 2 Pb at 2.50 and 2.97 Å. O4 has 3 B (1 at 1.54 and 2 at 1.56 Å). The shortest Pb–B distance is 3.18 Å.", "Formation energy: −2.352 eV per atom, from fcc Pb (space group Fm-3m), α-rhombohedral B (space group R-3m) and O₂ molecules.", "Magnetism: no moments survive from a start with parallel spins.", "Band gap (vdW-DF-cx): 4.25 eV, indirect, from the zone-boundary point k = (0, 0.5, 0) to Γ. The least direct gap is 4.94 eV, at Γ. Spin–orbit coupling, which is left out, may narrow this gap. In our tests on 186 insulators with lead, pooled over methods from PBE and r²SCAN to hybrids and G₀W₀, it took 0.3 eV off the gap in the median, and up to 1.4. Here k is in the reciprocal axes of the conventional cell."]}, "run_times": {"this_calculation": ["VASP, vdW-DF-cx single point, 2 runs (24 atoms): 63 s (100 k-points) and 74 s (24 k-points, spin-polarised, light settings) on 32 vCPUs (AMD EPYC).", "The learned potential PET-OMat, finite-difference Hessian to precondition DFT's relaxation (24 atoms): 10 s on 4 vCPUs (Intel Xeon).", "VASP, vdW-DF-cx relaxation (24 atoms, 24 k-points, 3 steps): 2.6 min on 32 vCPUs (AMD EPYC).", "VASP, vdW-DF-cx single point with band energies (24 atoms, 60 k-points, bands at 95 k-points): 2.9 min on 32 vCPUs (AMD EPYC).", "Together these used 4.1 vCPU-hours."]}}